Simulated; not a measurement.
{"reaction": "BaCp2 → BaCp + Cp", "what": "Loss of Cp from bis(cyclopentadienyl)barium as a radical, in the gas", "ligands": {"Cp": "cyclopentadienyl"}, "about": "Each species is calculated as one uncharged molecule in vacuum, in its lowest form found, whatever its form in a real solid, liquid or vapour. Molecules are chosen to fill series, and some have never been made.", "series": ["Loss of Cp from MCp2 as a radical, in the gas", "Loss of X from BaX2 as a radical, in the gas"], "method": {"program": "The DFT code, in Gaussian basis sets, with all electrons and scalar relativity (X2C).", "structures": "Shapes, conformers and spins were searched with the learned potential OrbMol-v2. The lowest few of each spin were then relaxed in PBE0-D3(BJ), which also gave the harmonic vibrations. That used x2c-TZVPPall on C and H, and the energies' basis on other atoms.", "energies": "Single points on those structures, each with a search for lower electronic states, in x2c-TZVPPall (quadruple zeta from K on) with added diffuse functions, and with no counterpoise correction. Open shells are unrestricted, and so is a singlet where that lowers it. Each species has the spin that is lowest in ωB97M-V, which is the main method. ωB97M(2) is a double hybrid.", "CCSD(T)": "On restricted Hartree–Fock orbitals, in x2c-TZVPPall, plus MP2's change on going to x2c-QZVPPall with added diffuse functions. Hf to Hg instead have cc-pwCVTZ-PP and cc-pwCVQZ-PP, with core potentials. The valence is correlated, with any shells just under it, and the rest is frozen. It isn't extrapolated to a complete basis.", "thermal_terms": "An ideal gas at 1 bar, of rigid rotors with PBE0-D3(BJ)'s unscaled harmonic vibrations. The entropy of modes under about 100 cm⁻¹ is damped by Grimme's formula. Only one conformer counts, so entropies and free energies of floppy molecules are rough. All the methods share these terms, and the spin–orbit shift.", "charges_and_bond_orders": "Intrinsic charges and spin populations come from the DFT code's own form of intrinsic atomic orbitals, and bond orders are Wiberg–Mayer indices in similar orbitals.", "spin_orbit_coupling": "Its shift is that of self-consistent two-component PBE0, in a triple-zeta basis with spin–orbit core potentials on heavy atoms. A light degenerate radical has its first-order lowering instead, and a free F, Cl or Br atom has its hydride's shift plus that lowering (an atom's from the DFT code's built-in PBE atom)."}, "check_against_measurements": "This reaction counts as unchecked, as the check had too few cases like it. On 36 measured main-group bond enthalpies (nearly all to H, halogens or alkyls, and none of them to Ga or In), ωB97M-V is off by a mean of 10 kJ/mol (3.1%), and passes the marks that were set beforehand.", "check_of_the_search": "Of 139 random reactions that were searched again, with 2.5 times the effort and other random starts, 0 of 263 species and 2 of 32 saddles came out over 4 kJ/mol lower. The largest fall in a barrier was 41 kJ/mol (13%). The reaction enthalpies moved by a mean of 0.1 kJ/mol (0.04%). That leaves out 1 whose repeat hadn't ended.", "products_less_reactants": {"enthalpy_at_298_K_kJ_per_mol": {"ωB97M-V": 384.6, "PBE0-D3(BJ)": 365.5, "r²SCAN-D4": 362.2, "ωB97M(2)": 375.0, "CCSD(T)": 371.0}, "agreement": "The 5 values agree on its sign. They span 22 kJ/mol, or 6% of ωB97M-V's.", "its_parts_kJ_per_mol": {"ωB97M-V electronic energy": 394.4, "spin–orbit shift": 0.1, "PBE0-D3(BJ) zero-point energy": -11.0, "heating to 298 K": 1.1}, "PBE0-D3(BJ)_entropy_at_298_K_J_per_mol_K": 161, "ωB97M-V_Gibbs_energy_at_1_bar_kJ_per_mol": {"298 K": 337, "500 K": 302, "700 K": 268}, "D3(BJ)_dispersion's_part_of_PBE0's_value_kJ_per_mol": 10.1}, "the_broken_bond_in_PBE0-D3(BJ)": {"ligand": "Cp", "binds": "by 5 of its 5 possible donor atoms", "distances_Å": {"Ba–C": [2.909, 2.924, 2.927, 2.953, 2.955]}, "sum_of_those_bonds'_orders": 0.38, "ligand's_intrinsic_charge_e": -0.96, "ligand's_Bader_charge_e": -0.73, "electronic_energy_to_part_the_unrelaxed_fragments_kJ_per_mol": 393, "their_relaxation_afterwards_kJ_per_mol": {"the rest": -1, "the ligand": -18}}, "ceilings_on_the_rate": {"method": "A rough ceiling, as no path was searched: the equilibrium constant, times the rate at which the two products would rejoin if every collision of hard spheres 5 Å across did so, and at most kT/h. A barrier to rejoining, a change of spin or the need to line up makes the real rate lower, perhaps by powers of ten. It's the forward rate alone, in the high-pressure limit, so a small molecule at a reactor's pressure can be far slower, and a surface far faster. The rates aren't checked against measurements, and an error of 10 kJ/mol changes one 8-fold at 300 °C. The methods share their entropies, whose error can be tenfold too, and isn't in the spread.", "200 °C": {"log10_of_the_rate_per_s": {"ωB97M-V": -24.1, "PBE0-D3(BJ)": -22.0, "r²SCAN-D4": -21.6, "ωB97M(2)": -23.1, "CCSD(T)": -22.6}, "spread_across_methods_in_powers_of_ten": 2.5, "in_ωB97M-V": {"set_by": "the products' parting", "ΔH_kJ_per_mol": 383, "log10_of_the_prefactor_of_exp(−ΔH/RT)_per_s": 18.2}}, "300 °C": {"log10_of_the_rate_per_s": {"ωB97M-V": -16.7, "PBE0-D3(BJ)": -15.0, "r²SCAN-D4": -14.7, "ωB97M(2)": -15.8, "CCSD(T)": -15.5}, "spread_across_methods_in_powers_of_ten": 2.0, "in_ωB97M-V": {"set_by": "the products' parting", "ΔH_kJ_per_mol": 382, "log10_of_the_prefactor_of_exp(−ΔH/RT)_per_s": 18.1}}, "400 °C": {"log10_of_the_rate_per_s": {"ωB97M-V": -11.5, "PBE0-D3(BJ)": -10.0, "r²SCAN-D4": -9.8, "ωB97M(2)": -10.7, "CCSD(T)": -10.4}, "spread_across_methods_in_powers_of_ten": 1.7, "in_ωB97M-V": {"set_by": "the products' parting", "ΔH_kJ_per_mol": 381, "log10_of_the_prefactor_of_exp(−ΔH/RT)_per_s": 18.1}}}, "species": [{"species": "BaCp2", "name": "bis(cyclopentadienyl)barium", "formula": "C10H10Ba", "spin": "singlet", "starts_relaxed": {"by the learned potential": 32, "by DFT, until clearly higher": 1}, "in_PBE0-D3(BJ)": {"bonds_to_the_centre": [{"ligand": "Cp", "count": 2, "binds": "by 5 of its 5 possible donor atoms", "distances_Å": {"Ba–C": [2.908, 2.924, 2.927, 2.953, 2.955]}, "sum_of_those_bonds'_orders": 0.38, "ligand's_intrinsic_charge_e": -0.96}], "angles_degrees": {"Cp–Ba–Cp": [137]}, "centre's_charge_e": {"intrinsic": 1.93, "Bader": 1.46}, "dipole_moment_D": 4.17, "highest_filled_level_eV": -5.87, "orbital_gap_eV": 4.83, "zero_point_energy_kJ_per_mol": 433.9, "entropy_at_298_K_J_per_mol_K": 444, "strongest_harmonic_infrared_bands_[cm⁻¹,km/mol]": [[229, 72], [765, 415], [774, 37], [1035, 87], [3226, 56]], "atoms_Å": "Ba 0.000 0.000 0.000; C -0.089 1.972 -2.199; C 0.061 0.737 -2.859; C 1.353 0.248 -2.580; C 2.002 1.182 -1.748; C 1.111 2.247 -1.511; H -0.953 2.621 -2.252; H -0.668 0.271 -3.509; H 1.788 -0.662 -2.971; H 3.016 1.109 -1.381; H 1.327 3.140 -0.940; C 1.534 -2.020 1.454; C 0.280 -2.062 2.096; C 0.124 -0.865 2.823; C 1.282 -0.084 2.630; C 2.153 -0.799 1.785; H 1.966 -2.807 0.850; H -0.417 -2.889 2.077; H -0.714 -0.613 3.459; H 1.486 0.875 3.087; H 3.138 -0.480 1.471"}}, {"species": "BaCp", "name": "(cyclopentadienyl)barium", "formula": "C5H5Ba", "spin": "doublet", "⟨S²⟩_in_ωB97M-V": 0.75, "starts_relaxed": {"by the learned potential": 24, "by DFT, until clearly higher": 1}, "in_PBE0-D3(BJ)": {"bonds_to_the_centre": [{"ligand": "Cp", "count": 1, "binds": "by 5 of its 5 possible donor atoms", "distances_Å": {"Ba–C": [2.889, 2.89, 2.891, 2.892, 2.893]}, "sum_of_those_bonds'_orders": 0.44, "ligand's_intrinsic_charge_e": -0.98}], "centre's_charge_e": {"intrinsic": 0.98, "Bader": 0.73}, "centre's_intrinsic_spin_population": 0.98, "dipole_moment_D": 1.37, "highest_filled_level_eV": -3.18, "orbital_gap_eV": 1.77, "zero_point_energy_kJ_per_mol": 217.5, "entropy_at_298_K_J_per_mol_K": 320, "strongest_harmonic_infrared_bands_[cm⁻¹,km/mol]": [[216, 3], [230, 19], [781, 287], [1037, 14], [1166, 6]], "atoms_Å": "Ba 0.000 0.000 0.000; C 0.684 0.993 2.628; C 1.489 1.749 1.753; C 0.649 2.620 1.031; C -0.675 2.403 1.461; C -0.653 1.398 2.447; H 1.034 0.256 3.337; H 2.566 1.693 1.673; H 0.969 3.350 0.301; H -1.549 2.938 1.118; H -1.509 1.026 2.994"}}, {"species": "Cp", "name": "cyclopentadienyl radical", "formula": "C5H5", "smiles": "[CH]1C=CC=C1", "spin": "doublet", "⟨S²⟩_in_ωB97M-V": 0.767}], "run_times": ["search over shapes, conformers and spins, with the learned potential OrbMol-v2, 3 runs (10 to 21 atoms): 20 to 83 s each on 4 vCPUs (AMD EPYC, Intel Xeon).", "PBE0-D3(BJ) relaxations and vibrations, in the DFT code (21 atoms): 185 s on 16 vCPUs (AMD EPYC).", "single points in four functionals, with PBE0's charges and bond orders, in the DFT code (21 atoms): 146 s on 16 vCPUs (AMD EPYC).", "PBE0-D3(BJ) relaxations and vibrations, in the DFT code (11 atoms): 214 s on 8 vCPUs (AMD EPYC).", "single points in four functionals, with PBE0's charges and bond orders, in the DFT code (11 atoms): 460 s on 8 vCPUs (AMD EPYC).", "PBE0-D3(BJ) relaxations and vibrations, in the DFT code (10 atoms): 28 s on 4 vCPUs (AMD EPYC).", "single points in four functionals, with PBE0's charges and bond orders, in the DFT code (10 atoms): 54 s on 4 vCPUs (AMD EPYC).", "PBE0 single points without and with spin–orbit coupling, in the DFT code (21 atoms): 22 s on 8 vCPUs (AMD EPYC).", "CCSD(T) in a triple-zeta basis, and MP2 in a quadruple-zeta one, in the DFT code (21 atoms): 29 s on one H200.", "PBE0 single points without and with spin–orbit coupling, in the DFT code, 2 runs (10 to 11 atoms): 14 to 97 s each on 4 vCPUs (AMD EPYC).", "CCSD(T) in a triple-zeta basis, and MP2 in a quadruple-zeta one, in the DFT code (11 atoms): 594 s on 16 vCPUs (AMD EPYC).", "CCSD(T) in a triple-zeta basis, and MP2 in a quadruple-zeta one, in the DFT code (10 atoms): 66 s on 8 vCPUs (AMD EPYC).", "PBE0-D3(BJ) single points of the two unrelaxed fragments, in the DFT code (11 atoms): 26 s on 8 vCPUs (AMD EPYC)."]}